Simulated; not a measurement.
{"material": "amorphous Pr₀.₆Mg₀.₄O₁.₃ on GaN", "family": "amorphous insulators on GaN and silicon carbide", "design": {"channel": "GaN", "host": "Pr", "guest": "Mg", "share": 0.4, "nitrogen": 0}, "what": "one periodic stack of amorphous Pr₀.₆Mg₀.₄O₁.₃ and GaN(0001), with two interfaces", "formula": "Ga120Mg19Pr28H18N120O70", "method": "Quenched from the melt with the learned potential PET-MAD, and partly relaxed in r²SCAN (our DFT code) with the channel's inner planes held. The barriers use this stack's line-up, HSE06 edges for the channel, and dielectric-dependent PBE0 edges for the vibrating glass. The channel is two mirrored halves, whose backs are capped with hydrogen and face each other across a gap.", "check_against_measurements": {"summary": "Barriers for holes were compared with 18 photoemission values from three groups, mostly of simple oxides on GaN. A change of insulator within one group's values was 0.63 eV off, against 1.03 eV for predicting no change, but among the metal oxides alone it was hardly better than predicting no change. Barriers for electrons failed the same check (1.6 eV off, no better than no change), and oxynitrides, the interface's own dipole and the other properties are unchecked.", "properties": {"barrier for holes": {"bar": "missed, with an error in a change of 0.63 eV, where 0.5 was allowed and predicting no change gives 1.03", "least_change_taken_as_resolved": "0.65 eV"}}, "failed": {"barrier for electrons": "an error in a change of 1.63 eV, against a bar of 0.50 and 1.60 for predicting no change"}}, "known_limit": "Against 12 measured cases on GaN and SiC, ten of this method's conduction edges were within about 0.8 eV, as often high as low. MgO's was about 3 eV too low, and that of an oxide of Al and Ti 1.5 eV too high. So a change in the barrier for electrons between insulators was no better than predicting none. Where our DFT code holds a lanthanide's 4f shell in the core, it uses pslibrary's PAW files with an added f projector. That projector was set by agreement with VASP, so a repeat in VASP isn't wholly independent.", "caveats": ["The learned potential treated Pr as La. DFT has Pr with its 4f shell in the core, so the edges leave out any 4f levels.", "By our own rule, a cell is partly crystallised if its cations' strongest Bragg peak is over half a perfect crystal's. Glassy ones have 0.15 to 0.4 of it, and some lie between.", "The hybrid's gaps of these glasses can miss those of real films by about 2 eV either way. Silica's is 9.9 eV against a measured 8.9 (Afanas'ev and Stesmans, 2000), and MgO's barriers on GaN are 2.3 eV for holes and 0.1 for electrons, against a measured 1.2 and 2.8 (Supardan and colleagues, 2019)."], "quench_ps": 13.8, "partly_crystallised": false, "strongest_bragg_peak_of_the_cations": 0.194, "barriers_ev": {"electrons": 0.934, "holes": 0.961}, "r2scan_gap_at_one_k_point_ev": 1.959, "largest_force_left_ev_angstrom": 0.124, "structure_from_learned_potential": {"lattice_angstrom": [[9.567, 5.524, 0.0], [-9.567, 5.524, 0.0], [0.0, 0.0, 47.733]], "sites_fractional": [["Ga", 0.0083, 0.5052, 0.5898], ["Ga", 0.1725, 0.8518, 0.5865], ["Ga", 0.0049, 0.9963, 0.5821], ["Ga", 0.1706, 0.3302, 0.5879], ["Ga", 0.3359, 0.6698, 0.5798], ["Ga", 0.3191, 0.1464, 0.5874], ["Ga", 0.5021, 0.4981, 0.59], ["Ga", 0.6659, 0.8287, 0.5875], ["Ga", 0.5053, 0.0032, 0.5885], ["Ga", 0.6725, 0.3337, 0.5871], ["Ga", 0.8332, 0.6617, 0.5887], ["Ga", 0.8366, 0.1622, 0.5918], ["N", 0.1706, 0.6772, 0.5749], ["N", 0.3444, 0.0003, 0.5718], ["N", 0.1666, 0.1652, 0.5722], ["N", 0.3353, 0.5005, 0.5747], ["N", 0.5037, 0.8365, 0.5737], ["N", 0.4934, 0.3241, 0.5768], ["N", 0.6666, 0.6618, 0.5743], ["N", 0.8354, 0.9963, 0.5749], ["N", 0.6745, 0.1653, 0.5751], ["N", 0.8403, 0.5009, 0.5742], ["N", 0.9969, 0.8266, 0.5731], ["N", 0.0031, 0.3332, 0.5767], ["Ga", 0.1647, 0.6675, 0.5329], ["Ga", 0.3354, 0.0004, 0.5321], ["Ga", 0.1676, 0.1673, 0.5319], ["Ga", 0.334, 0.4981, 0.5328], ["Ga", 0.5023, 0.8363, 0.5324], ["Ga", 0.4991, 0.3319, 0.5345], ["Ga", 0.6668, 0.6657, 0.5337], ["Ga", 0.8327, 0.0004, 0.5333], ["Ga", 0.6681, 0.1665, 0.5341], ["Ga", 0.8344, 0.5004, 0.5336], ["Ga", 0.9987, 0.8309, 0.5323], ["Ga", 0.9993, 0.3327, 0.5347], ["N", 0.0, 0.5, 0.52], ["N", 0.1667, 0.8333, 0.52], ["N", 0.0, 0.0, 0.52], ["N", 0.1667, 0.3333, 0.52], ["N", 0.3333, 0.6667, 0.52], ["N", 0.3333, 0.1667, 0.52], ["N", 0.5, 0.5, 0.52], ["N", 0.6667, 0.8333, 0.52], ["N", 0.5, 0.0, 0.52], ["N", 0.6667, 0.3333, 0.52], ["N", 0.8333, 0.6667, 0.52], ["N", 0.8333, 0.1667, 0.52], ["Ga", 0.0, 0.5, 0.479], ["Ga", 0.1667, 0.8333, 0.479], ["Ga", 0.0, 0.0, 0.479], ["Ga", 0.1667, 0.3333, 0.479], ["Ga", 0.3333, 0.6667, 0.479], ["Ga", 0.3333, 0.1667, 0.479], ["Ga", 0.5, 0.5, 0.479], ["Ga", 0.6667, 0.8333, 0.479], ["Ga", 0.5, 0.0, 0.479], ["Ga", 0.6667, 0.3333, 0.479], ["Ga", 0.8333, 0.6667, 0.479], ["Ga", 0.8333, 0.1667, 0.479], ["N", 0.1667, 0.6667, 0.4656], ["N", 0.3333, 1.0, 0.4656], ["N", 0.1667, 0.1667, 0.4656], ["N", 0.3333, 0.5, 0.4656], ["N", 0.5, 0.8333, 0.4656], ["N", 0.5, 0.3333, 0.4656], ["N", 0.6667, 0.6667, 0.4656], ["N", 0.8333, 1.0, 0.4656], ["N", 0.6667, 0.1667, 0.4656], ["N", 0.8333, 0.5, 0.4656], ["N", 0.0, 0.8333, 0.4656], ["N", 1.0, 0.3333, 0.4656], ["Ga", 0.1667, 0.6667, 0.4246], ["Ga", 0.3333, 1.0, 0.4246], ["Ga", 0.1667, 0.1667, 0.4246], ["Ga", 0.3333, 0.5, 0.4246], ["Ga", 0.5, 0.8333, 0.4246], ["Ga", 0.5, 0.3333, 0.4246], ["Ga", 0.6667, 0.6667, 0.4246], ["Ga", 0.8333, 1.0, 0.4246], ["Ga", 0.6667, 0.1667, 0.4246], ["Ga", 0.8333, 0.5, 0.4246], ["Ga", 0.0, 0.8333, 0.4246], ["Ga", 1.0, 0.3333, 0.4246], ["N", 0.0, 0.5, 0.4112], ["N", 0.1667, 0.8333, 0.4112], ["N", 0.0, 0.0, 0.4112], ["N", 0.1667, 0.3333, 0.4112], ["N", 0.3333, 0.6667, 0.4112], ["N", 0.3333, 0.1667, 0.4112], ["N", 0.5, 0.5, 0.4112], ["N", 0.6667, 0.8333, 0.4112], ["N", 0.5, 0.0, 0.4112], ["N", 0.6667, 0.3333, 0.4112], ["N", 0.8333, 0.6667, 0.4112], ["N", 0.8333, 0.1667, 0.4112], ["Ga", 0.0, 0.5, 0.3702], ["Ga", 0.1667, 0.8333, 0.3702], ["Ga", 0.0, 0.0, 0.3702], ["Ga", 0.1667, 0.3333, 0.3702], ["Ga", 0.3333, 0.6667, 0.3702], ["Ga", 0.3333, 0.1667, 0.3702], ["Ga", 0.5, 0.5, 0.3702], ["Ga", 0.6667, 0.8333, 0.3702], ["Ga", 0.5, 0.0, 0.3702], ["Ga", 0.6667, 0.3333, 0.3702], ["Ga", 0.8333, 0.6667, 0.3702], ["Ga", 0.8333, 0.1667, 0.3702], ["N", 0.1667, 0.6667, 0.3568], ["N", 0.3333, 1.0, 0.3568], ["N", 0.1667, 0.1667, 0.3568], ["N", 0.3333, 0.5, 0.3568], ["N", 0.5, 0.8333, 0.3568], ["N", 0.5, 0.3333, 0.3568], ["N", 0.6667, 0.6667, 0.3568], ["N", 0.8333, 1.0, 0.3568], ["N", 0.6667, 0.1667, 0.3568], ["N", 0.8333, 0.5, 0.3568], ["N", 0.0, 0.8333, 0.3568], ["N", 1.0, 0.3333, 0.3568], ["H", 0.3333, 1.0, 0.3354], ["H", 0.1667, 0.1667, 0.3354], ["H", 0.3333, 0.5, 0.3354], ["H", 0.5, 0.8333, 0.3354], ["H", 0.6667, 0.6667, 0.3354], ["H", 0.6667, 0.1667, 0.3354], ["H", 0.8333, 0.5, 0.3354], ["H", 0.0, 0.8333, 0.3354], ["H", 1.0, 0.3333, 0.3354], ["Ga", 0.0054, 0.5017, 0.0016], ["Ga", 0.1634, 0.8286, 0.0004], ["Ga", 0.0037, 0.9993, 0.998], ["Ga", 0.1701, 0.3318, 0.0002], ["Ga", 0.3382, 0.671, 0.0022], ["Ga", 0.3359, 0.162, 0.9968], ["Ga", 0.5017, 0.4979, 0.0001], ["Ga", 0.6682, 0.8412, 0.0017], ["Ga", 0.5014, 0.9976, 0.9994], ["Ga", 0.665, 0.3322, 0.9993], ["Ga", 0.8325, 0.6688, 0.002], ["Ga", 0.8387, 0.1674, 0.9986], ["N", 0.1689, 0.6671, 0.0146], ["N", 0.3335, 0.9973, 0.0125], ["N", 0.1711, 0.1645, 0.0121], ["N", 0.3354, 0.4998, 0.0135], ["N", 0.5022, 0.8369, 0.0151], ["N", 0.4981, 0.3292, 0.0126], ["N", 0.6647, 0.6688, 0.0137], ["N", 0.8403, 0.0036, 0.0133], ["N", 0.6696, 0.1665, 0.012], ["N", 0.8339, 0.499, 0.0132], ["N", 0.0008, 0.8344, 0.0137], ["N", 0.0031, 0.333, 0.0133], ["Ga", 0.167, 0.6671, 0.0551], ["Ga", 0.3337, 0.0002, 0.0538], ["Ga", 0.1676, 0.1659, 0.0536], ["Ga", 0.3336, 0.4997, 0.0545], ["Ga", 0.5004, 0.8343, 0.0553], ["Ga", 0.4992, 0.3322, 0.0539], ["Ga", 0.6659, 0.6668, 0.0546], ["Ga", 0.8352, 0.0011, 0.0542], ["Ga", 0.6673, 0.1665, 0.0537], ["Ga", 0.8331, 0.4994, 0.0544], ["Ga", 0.0005, 0.8343, 0.0545], ["Ga", 0.0003, 0.3328, 0.0543], ["N", 0.0, 0.5, 0.0678], ["N", 0.1667, 0.8333, 0.0678], ["N", 0.0, 0.0, 0.0678], ["N", 0.1667, 0.3333, 0.0678], ["N", 0.3333, 0.6667, 0.0678], ["N", 0.3333, 0.1667, 0.0678], ["N", 0.5, 0.5, 0.0678], ["N", 0.6667, 0.8333, 0.0678], ["N", 0.5, 0.0, 0.0678], ["N", 0.6667, 0.3333, 0.0678], ["N", 0.8333, 0.6667, 0.0678], ["N", 0.8333, 0.1667, 0.0678], ["Ga", 0.0, 0.5, 0.1088], ["Ga", 0.1667, 0.8333, 0.1088], ["Ga", 0.0, 0.0, 0.1088], ["Ga", 0.1667, 0.3333, 0.1088], ["Ga", 0.3333, 0.6667, 0.1088], ["Ga", 0.3333, 0.1667, 0.1088], ["Ga", 0.5, 0.5, 0.1088], ["Ga", 0.6667, 0.8333, 0.1088], ["Ga", 0.5, 0.0, 0.1088], ["Ga", 0.6667, 0.3333, 0.1088], ["Ga", 0.8333, 0.6667, 0.1088], ["Ga", 0.8333, 0.1667, 0.1088], ["N", 0.1667, 0.6667, 0.1222], ["N", 0.3333, 1.0, 0.1222], ["N", 0.1667, 0.1667, 0.1222], ["N", 0.3333, 0.5, 0.1222], ["N", 0.5, 0.8333, 0.1222], ["N", 0.5, 0.3333, 0.1222], ["N", 0.6667, 0.6667, 0.1222], ["N", 0.8333, 1.0, 0.1222], ["N", 0.6667, 0.1667, 0.1222], ["N", 0.8333, 0.5, 0.1222], ["N", 0.0, 0.8333, 0.1222], ["N", 1.0, 0.3333, 0.1222], ["Ga", 0.1667, 0.6667, 0.1632], ["Ga", 0.3333, 1.0, 0.1632], ["Ga", 0.1667, 0.1667, 0.1632], ["Ga", 0.3333, 0.5, 0.1632], ["Ga", 0.5, 0.8333, 0.1632], ["Ga", 0.5, 0.3333, 0.1632], ["Ga", 0.6667, 0.6667, 0.1632], ["Ga", 0.8333, 1.0, 0.1632], ["Ga", 0.6667, 0.1667, 0.1632], ["Ga", 0.8333, 0.5, 0.1632], ["Ga", 0.0, 0.8333, 0.1632], ["Ga", 1.0, 0.3333, 0.1632], ["N", 0.0, 0.5, 0.1766], ["N", 0.1667, 0.8333, 0.1766], ["N", 0.0, 0.0, 0.1766], ["N", 0.1667, 0.3333, 0.1766], ["N", 0.3333, 0.6667, 0.1766], ["N", 0.3333, 0.1667, 0.1766], ["N", 0.5, 0.5, 0.1766], ["N", 0.6667, 0.8333, 0.1766], ["N", 0.5, 0.0, 0.1766], ["N", 0.6667, 0.3333, 0.1766], ["N", 0.8333, 0.6667, 0.1766], ["N", 0.8333, 0.1667, 0.1766], ["Ga", 0.0, 0.5, 0.2176], ["Ga", 0.1667, 0.8333, 0.2176], ["Ga", 0.0, 0.0, 0.2176], ["Ga", 0.1667, 0.3333, 0.2176], ["Ga", 0.3333, 0.6667, 0.2176], ["Ga", 0.3333, 0.1667, 0.2176], ["Ga", 0.5, 0.5, 0.2176], ["Ga", 0.6667, 0.8333, 0.2176], ["Ga", 0.5, 0.0, 0.2176], ["Ga", 0.6667, 0.3333, 0.2176], ["Ga", 0.8333, 0.6667, 0.2176], ["Ga", 0.8333, 0.1667, 0.2176], ["N", 0.1667, 0.6667, 0.2311], ["N", 0.3333, 1.0, 0.2311], ["N", 0.1667, 0.1667, 0.2311], ["N", 0.3333, 0.5, 0.2311], ["N", 0.5, 0.8333, 0.2311], ["N", 0.5, 0.3333, 0.2311], ["N", 0.6667, 0.6667, 0.2311], ["N", 0.8333, 1.0, 0.2311], ["N", 0.6667, 0.1667, 0.2311], ["N", 0.8333, 0.5, 0.2311], ["N", 0.0, 0.8333, 0.2311], ["N", 1.0, 0.3333, 0.2311], ["H", 0.3333, 1.0, 0.2524], ["H", 0.1667, 0.1667, 0.2524], ["H", 0.3333, 0.5, 0.2524], ["H", 0.5, 0.8333, 0.2524], ["H", 0.6667, 0.6667, 0.2524], ["H", 0.6667, 0.1667, 0.2524], ["H", 0.8333, 0.5, 0.2524], ["H", 0.0, 0.8333, 0.2524], ["H", 1.0, 0.3333, 0.2524], ["O", 0.659, 0.177, 0.6799], ["Pr", 0.2576, 0.9581, 0.6622], ["O", 0.6481, 0.4965, 0.6946], ["O", 0.6215, 0.5669, 0.8722], ["O", 0.9939, 0.6647, 0.8547], ["O", 0.1034, 0.4216, 0.8616], ["O", 0.1328, 0.1488, 0.8303], ["O", 0.9072, 0.4639, 0.7257], ["O", 0.2886, 0.588, 0.7173], ["O", 0.0352, 0.7291, 0.6777], ["O", 0.0648, 0.3076, 0.7337], ["O", 0.1921, 0.5026, 0.9203], ["O", 0.6825, 0.4051, 0.8319], ["Mg", 0.1875, 0.6612, 0.9429], ["Pr", 0.3486, 0.9763, 0.7957], ["Pr", 0.6705, 0.1729, 0.9317], ["O", 0.8257, 0.2184, 0.8534], ["O", 0.3342, 0.023, 0.7102], ["Pr", 0.7055, 0.6269, 0.826], ["O", 0.4261, 0.8344, 0.772], ["O", 0.5019, 0.654, 0.9183], ["Pr", 0.9837, 0.7999, 0.9269], ["O", 0.3341, 0.2843, 0.7328], ["O", 0.4974, 0.9893, 0.9603], ["Pr", 0.3788, 0.8358, 0.7227], ["Pr", 0.2217, 0.832, 0.8686], ["Mg", 0.9841, 0.6562, 0.7157], ["Pr", 0.4428, 0.29, 0.8494], ["Pr", 0.6236, 0.9435, 0.6598], ["O", 0.8581, 0.1737, 0.9594], ["O", 0.8658, 0.8846, 0.8497], ["Mg", 0.0204, 0.3582, 0.9431], ["Mg", 0.9633, 0.2613, 0.8847], ["O", 0.8259, 0.5579, 0.9133], ["Mg", 0.0239, 0.6461, 0.8148], ["O", 0.2644, 0.387, 0.6761], ["O", 0.6232, 0.888, 0.7206], ["Pr", 0.2149, 0.5639, 0.6667], ["O", 0.3712, 0.8135, 0.6725], ["Mg", 0.5731, 0.1952, 0.6454], ["O", 0.7497, 0.7967, 0.6761], ["Pr", 0.9516, 0.9588, 0.8052], ["O", 0.3516, 0.3408, 0.8935], ["Mg", 0.3439, 0.523, 0.9477], ["O", 0.9495, 0.4555, 0.7973], ["O", 0.2924, 0.8183, 0.9145], ["Pr", 0.0184, 0.3075, 0.8202], ["Mg", 0.9426, 0.8443, 0.6861], ["O", 0.1515, 0.8115, 0.9616], ["Pr", 0.2847, 0.2798, 0.7819], ["O", 0.2241, 0.4562, 0.7899], ["Pr", 0.8431, 0.4485, 0.8732], ["Pr", 0.8492, 0.2465, 0.7145], ["O", 0.6532, 0.1869, 0.7461], ["Pr", 0.5944, 0.0564, 0.858], ["O", 0.1907, 0.9938, 0.6141], ["O", 0.2019, 0.2986, 0.6241], ["O", 0.5055, 0.507, 0.961], ["O", 0.0124, 0.5117, 0.9624], ["Mg", 0.6652, 0.6981, 0.95], ["Pr", 0.8646, 0.5036, 0.6554], ["O", 0.7996, 0.8253, 0.9203], ["O", 0.6309, 0.8107, 0.6247], ["Pr", 0.1063, 0.5164, 0.7558], ["Mg", 0.5007, 0.8312, 0.9387], ["O", 0.6605, 0.7838, 0.7955], ["Mg", 0.6769, 0.677, 0.6419], ["O", 0.338, 0.1389, 0.9573], ["O", 0.6691, 0.3442, 0.9602], ["O", 0.8425, 0.1233, 0.6293], ["O", 0.1382, 0.74, 0.743], ["Mg", 0.0255, 0.8145, 0.759], ["O", 0.705, 0.3488, 0.6246], ["Pr", 0.5281, 0.2598, 0.7093], ["O", 0.1467, 0.0185, 0.7657], ["Mg", 0.197, 0.0776, 0.724], ["O", 0.1419, 0.9717, 0.893], ["O", 0.4641, 0.7769, 0.855], ["O", 0.6682, 0.8623, 0.9633], ["O", 0.5918, 0.2602, 0.8879], ["Pr", 0.3199, 0.5377, 0.882], ["Mg", 0.3757, 0.3535, 0.649], ["Pr", 0.6746, 0.806, 0.8826], ["O", 0.1796, 0.3392, 0.9612], ["O", 0.4558, 0.4807, 0.8207], ["Mg", 0.0386, 0.0341, 0.869], ["O", 0.6309, 0.9736, 0.9055], ["Mg", 0.8434, 0.0003, 0.9416], ["O", 0.5968, 0.0729, 0.8068], ["Pr", 0.6716, 0.9741, 0.7695], ["Pr", 0.5729, 0.4423, 0.9157], ["O", 0.0931, 0.0359, 0.6859], ["Pr", 0.04, 0.1938, 0.6582], ["Pr", 0.6602, 0.683, 0.717], ["O", 0.9926, 0.3698, 0.6744], ["O", 0.9918, 0.1204, 0.9009], ["O", 0.4944, 0.0136, 0.627], ["Pr", 0.1911, 0.1792, 0.9289], ["O", 0.8977, 0.7713, 0.7259], ["O", 0.3491, 0.6851, 0.9639], ["Pr", 0.6958, 0.3006, 0.7904], ["O", 0.8862, 0.3312, 0.9117], ["O", 0.895, 0.1174, 0.788], ["Mg", 0.2482, 0.3876, 0.7162], ["O", 0.0554, 0.5442, 0.627], ["Pr", 0.4061, 0.6751, 0.8094], ["Mg", 0.8429, 0.5061, 0.9516], ["O", 0.8362, 0.6672, 0.6269], ["O", 0.4498, 0.2289, 0.7944], ["O", 0.9308, 0.734, 0.7945], ["O", 0.4166, 0.2069, 0.6607], ["O", 0.0073, 0.9985, 0.9588], ["O", 0.2288, 0.7589, 0.8171], ["Mg", 0.3224, 0.9593, 0.9454], ["O", 0.5104, 0.51, 0.6281], ["O", 0.3813, 0.0421, 0.8446], ["O", 0.8173, 0.6621, 0.9636]]}, "structure_after_r2scan": {"lattice_angstrom": [[9.567, 5.524, 0.0], [-9.567, 5.524, 0.0], [0.0, 0.0, 47.733]], "sites_fractional": [["Ga", 0.005, 0.5069, 0.5903], ["Ga", 0.1665, 0.8482, 0.5864], ["Ga", 0.013, 0.9963, 0.5867], ["Ga", 0.1658, 0.3294, 0.5883], ["Ga", 0.3364, 0.6712, 0.5809], ["Ga", 0.3178, 0.151, 0.5865], ["Ga", 0.4991, 0.4989, 0.5903], ["Ga", 0.6638, 0.8323, 0.5887], ["Ga", 0.5009, 0.0039, 0.5893], ["Ga", 0.67, 0.3339, 0.5878], ["Ga", 0.8287, 0.6636, 0.5888], ["Ga", 0.8336, 0.1611, 0.5927], ["N", 0.1698, 0.6765, 0.5751], ["N", 0.3384, 0.0003, 0.5726], ["N", 0.165, 0.1672, 0.5722], ["N", 0.332, 0.5002, 0.5749], ["N", 0.5019, 0.8395, 0.5737], ["N", 0.4927, 0.3262, 0.5765], ["N", 0.6624, 0.664, 0.5746], ["N", 0.8394, 0.9971, 0.5766], ["N", 0.6714, 0.1653, 0.5755], ["N", 0.8367, 0.5016, 0.5747], ["N", 0.9933, 0.8249, 0.5729], ["N", 0.9993, 0.3344, 0.577], ["Ga", 0.1649, 0.6676, 0.5332], ["Ga", 0.3349, 0.0003, 0.5325], ["Ga", 0.1664, 0.1667, 0.5323], ["Ga", 0.3335, 0.4981, 0.5332], ["Ga", 0.5022, 0.8365, 0.5328], ["Ga", 0.499, 0.3323, 0.5345], ["Ga", 0.6664, 0.6664, 0.5341], ["Ga", 0.8345, 0.0004, 0.5347], ["Ga", 0.6681, 0.1665, 0.5345], ["Ga", 0.8341, 0.5008, 0.534], ["Ga", 0.998, 0.8317, 0.5326], ["Ga", 0.9986, 0.3328, 0.5351], ["N", 0.0, 0.5, 0.52], ["N", 0.1667, 0.8333, 0.52], ["N", 0.0, 0.0, 0.52], ["N", 0.1667, 0.3333, 0.52], ["N", 0.3333, 0.6667, 0.52], ["N", 0.3333, 0.1667, 0.52], ["N", 0.5, 0.5, 0.52], ["N", 0.6667, 0.8333, 0.52], ["N", 0.5, 0.0, 0.52], ["N", 0.6667, 0.3333, 0.52], ["N", 0.8333, 0.6667, 0.52], ["N", 0.8333, 0.1667, 0.52], ["Ga", 0.0, 0.5, 0.479], ["Ga", 0.1667, 0.8333, 0.479], ["Ga", 0.0, 0.0, 0.479], ["Ga", 0.1667, 0.3333, 0.479], ["Ga", 0.3333, 0.6667, 0.479], ["Ga", 0.3333, 0.1667, 0.479], ["Ga", 0.5, 0.5, 0.479], ["Ga", 0.6667, 0.8333, 0.479], ["Ga", 0.5, 0.0, 0.479], ["Ga", 0.6667, 0.3333, 0.479], ["Ga", 0.8333, 0.6667, 0.479], ["Ga", 0.8333, 0.1667, 0.479], ["N", 0.1667, 0.6667, 0.4656], ["N", 0.3333, 1.0, 0.4656], ["N", 0.1667, 0.1667, 0.4656], ["N", 0.3333, 0.5, 0.4656], ["N", 0.5, 0.8333, 0.4656], ["N", 0.5, 0.3333, 0.4656], ["N", 0.6667, 0.6667, 0.4656], ["N", 0.8333, 1.0, 0.4656], ["N", 0.6667, 0.1667, 0.4656], ["N", 0.8333, 0.5, 0.4656], ["N", 0.0, 0.8333, 0.4656], ["N", 1.0, 0.3333, 0.4656], ["Ga", 0.1667, 0.6667, 0.4246], ["Ga", 0.3333, 1.0, 0.4246], ["Ga", 0.1667, 0.1667, 0.4246], ["Ga", 0.3333, 0.5, 0.4246], ["Ga", 0.5, 0.8333, 0.4246], ["Ga", 0.5, 0.3333, 0.4246], ["Ga", 0.6667, 0.6667, 0.4246], ["Ga", 0.8333, 1.0, 0.4246], ["Ga", 0.6667, 0.1667, 0.4246], ["Ga", 0.8333, 0.5, 0.4246], ["Ga", 0.0, 0.8333, 0.4246], ["Ga", 1.0, 0.3333, 0.4246], ["N", 0.0, 0.5, 0.4112], ["N", 0.1667, 0.8333, 0.4112], ["N", 0.0, 0.0, 0.4112], ["N", 0.1667, 0.3333, 0.4112], ["N", 0.3333, 0.6667, 0.4112], ["N", 0.3333, 0.1667, 0.4112], ["N", 0.5, 0.5, 0.4112], ["N", 0.6667, 0.8333, 0.4112], ["N", 0.5, 0.0, 0.4112], ["N", 0.6667, 0.3333, 0.4112], ["N", 0.8333, 0.6667, 0.4112], ["N", 0.8333, 0.1667, 0.4112], ["Ga", 0.0, 0.5, 0.3702], ["Ga", 0.1667, 0.8333, 0.3702], ["Ga", 0.0, 0.0, 0.3702], ["Ga", 0.1667, 0.3333, 0.3702], ["Ga", 0.3333, 0.6667, 0.3702], ["Ga", 0.3333, 0.1667, 0.3702], ["Ga", 0.5, 0.5, 0.3702], ["Ga", 0.6667, 0.8333, 0.3702], ["Ga", 0.5, 0.0, 0.3702], ["Ga", 0.6667, 0.3333, 0.3702], ["Ga", 0.8333, 0.6667, 0.3702], ["Ga", 0.8333, 0.1667, 0.3702], ["N", 0.1667, 0.6667, 0.3568], ["N", 0.3333, 1.0, 0.3568], ["N", 0.1667, 0.1667, 0.3568], ["N", 0.3333, 0.5, 0.3568], ["N", 0.5, 0.8333, 0.3568], ["N", 0.5, 0.3333, 0.3568], ["N", 0.6667, 0.6667, 0.3568], ["N", 0.8333, 1.0, 0.3568], ["N", 0.6667, 0.1667, 0.3568], ["N", 0.8333, 0.5, 0.3568], ["N", 0.0, 0.8333, 0.3568], ["N", 1.0, 0.3333, 0.3568], ["H", 0.3333, 1.0, 0.3354], ["H", 0.1667, 0.1667, 0.3354], ["H", 0.3333, 0.5, 0.3354], ["H", 0.5, 0.8333, 0.3354], ["H", 0.6667, 0.6667, 0.3354], ["H", 0.6667, 0.1667, 0.3354], ["H", 0.8333, 0.5, 0.3354], ["H", 0.0, 0.8333, 0.3354], ["H", 1.0, 0.3333, 0.3354], ["Ga", 0.0022, 0.5026, 0.0014], ["Ga", 0.1605, 0.8293, 0.0009], ["Ga", 0.0017, 0.0001, 0.9978], ["Ga", 0.1673, 0.332, 0.9997], ["Ga", 0.3351, 0.6722, 0.0018], ["Ga", 0.3325, 0.1629, 0.9964], ["Ga", 0.4996, 0.499, 0.9996], ["Ga", 0.6667, 0.8419, 0.0019], ["Ga", 0.4986, 0.9987, 0.999], ["Ga", 0.6628, 0.3338, 0.9988], ["Ga", 0.8312, 0.6691, 0.0016], ["Ga", 0.8354, 0.1681, 0.9983], ["N", 0.1664, 0.6673, 0.0148], ["N", 0.3316, 0.9989, 0.0124], ["N", 0.1688, 0.1654, 0.0121], ["N", 0.3333, 0.501, 0.0131], ["N", 0.5, 0.8378, 0.0148], ["N", 0.4958, 0.3302, 0.0123], ["N", 0.6632, 0.6693, 0.0136], ["N", 0.8389, 0.0053, 0.0132], ["N", 0.6669, 0.1676, 0.0118], ["N", 0.8313, 0.4994, 0.0133], ["N", 0.9979, 0.8354, 0.0139], ["N", 0.0007, 0.3336, 0.013], ["Ga", 0.1667, 0.6669, 0.055], ["Ga", 0.3335, 0.0006, 0.0536], ["Ga", 0.1673, 0.166, 0.0533], ["Ga", 0.3333, 0.4998, 0.0541], ["Ga", 0.5, 0.8345, 0.055], ["Ga", 0.4988, 0.3322, 0.0536], ["Ga", 0.6657, 0.6668, 0.0544], ["Ga", 0.8353, 0.0015, 0.054], ["Ga", 0.6669, 0.1667, 0.0534], ["Ga", 0.8327, 0.4995, 0.0542], ["Ga", 0.9998, 0.8344, 0.0544], ["Ga", 0.0, 0.3329, 0.054], ["N", 0.0, 0.5, 0.0678], ["N", 0.1667, 0.8333, 0.0678], ["N", 0.0, 0.0, 0.0678], ["N", 0.1667, 0.3333, 0.0678], ["N", 0.3333, 0.6667, 0.0678], ["N", 0.3333, 0.1667, 0.0678], ["N", 0.5, 0.5, 0.0678], ["N", 0.6667, 0.8333, 0.0678], ["N", 0.5, 0.0, 0.0678], ["N", 0.6667, 0.3333, 0.0678], ["N", 0.8333, 0.6667, 0.0678], ["N", 0.8333, 0.1667, 0.0678], ["Ga", 0.0, 0.5, 0.1088], ["Ga", 0.1667, 0.8333, 0.1088], ["Ga", 0.0, 0.0, 0.1088], ["Ga", 0.1667, 0.3333, 0.1088], ["Ga", 0.3333, 0.6667, 0.1088], ["Ga", 0.3333, 0.1667, 0.1088], ["Ga", 0.5, 0.5, 0.1088], ["Ga", 0.6667, 0.8333, 0.1088], ["Ga", 0.5, 0.0, 0.1088], ["Ga", 0.6667, 0.3333, 0.1088], ["Ga", 0.8333, 0.6667, 0.1088], ["Ga", 0.8333, 0.1667, 0.1088], ["N", 0.1667, 0.6667, 0.1222], ["N", 0.3333, 1.0, 0.1222], ["N", 0.1667, 0.1667, 0.1222], ["N", 0.3333, 0.5, 0.1222], ["N", 0.5, 0.8333, 0.1222], ["N", 0.5, 0.3333, 0.1222], ["N", 0.6667, 0.6667, 0.1222], ["N", 0.8333, 1.0, 0.1222], ["N", 0.6667, 0.1667, 0.1222], ["N", 0.8333, 0.5, 0.1222], ["N", 0.0, 0.8333, 0.1222], ["N", 1.0, 0.3333, 0.1222], ["Ga", 0.1667, 0.6667, 0.1632], ["Ga", 0.3333, 1.0, 0.1632], ["Ga", 0.1667, 0.1667, 0.1632], ["Ga", 0.3333, 0.5, 0.1632], ["Ga", 0.5, 0.8333, 0.1632], ["Ga", 0.5, 0.3333, 0.1632], ["Ga", 0.6667, 0.6667, 0.1632], ["Ga", 0.8333, 1.0, 0.1632], ["Ga", 0.6667, 0.1667, 0.1632], ["Ga", 0.8333, 0.5, 0.1632], ["Ga", 0.0, 0.8333, 0.1632], ["Ga", 1.0, 0.3333, 0.1632], ["N", 0.0, 0.5, 0.1766], ["N", 0.1667, 0.8333, 0.1766], ["N", 0.0, 0.0, 0.1766], ["N", 0.1667, 0.3333, 0.1766], ["N", 0.3333, 0.6667, 0.1766], ["N", 0.3333, 0.1667, 0.1766], ["N", 0.5, 0.5, 0.1766], ["N", 0.6667, 0.8333, 0.1766], ["N", 0.5, 0.0, 0.1766], ["N", 0.6667, 0.3333, 0.1766], ["N", 0.8333, 0.6667, 0.1766], ["N", 0.8333, 0.1667, 0.1766], ["Ga", 0.0, 0.5, 0.2176], ["Ga", 0.1667, 0.8333, 0.2176], ["Ga", 0.0, 0.0, 0.2176], ["Ga", 0.1667, 0.3333, 0.2176], ["Ga", 0.3333, 0.6667, 0.2176], ["Ga", 0.3333, 0.1667, 0.2176], ["Ga", 0.5, 0.5, 0.2176], ["Ga", 0.6667, 0.8333, 0.2176], ["Ga", 0.5, 0.0, 0.2176], ["Ga", 0.6667, 0.3333, 0.2176], ["Ga", 0.8333, 0.6667, 0.2176], ["Ga", 0.8333, 0.1667, 0.2176], ["N", 0.1667, 0.6667, 0.2311], ["N", 0.3333, 1.0, 0.2311], ["N", 0.1667, 0.1667, 0.2311], ["N", 0.3333, 0.5, 0.2311], ["N", 0.5, 0.8333, 0.2311], ["N", 0.5, 0.3333, 0.2311], ["N", 0.6667, 0.6667, 0.2311], ["N", 0.8333, 1.0, 0.2311], ["N", 0.6667, 0.1667, 0.2311], ["N", 0.8333, 0.5, 0.2311], ["N", 0.0, 0.8333, 0.2311], ["N", 1.0, 0.3333, 0.2311], ["H", 0.3333, 1.0, 0.2524], ["H", 0.1667, 0.1667, 0.2524], ["H", 0.3333, 0.5, 0.2524], ["H", 0.5, 0.8333, 0.2524], ["H", 0.6667, 0.6667, 0.2524], ["H", 0.6667, 0.1667, 0.2524], ["H", 0.8333, 0.5, 0.2524], ["H", 0.0, 0.8333, 0.2524], ["H", 1.0, 0.3333, 0.2524], ["O", 0.6338, 0.1704, 0.6807], ["Pr", 0.2336, 0.9643, 0.6636], ["O", 0.6372, 0.4994, 0.6948], ["O", 0.5991, 0.5679, 0.8712], ["O", 0.9675, 0.6739, 0.8538], ["O", 0.0892, 0.4363, 0.8616], ["O", 0.1007, 0.1602, 0.8285], ["O", 0.8701, 0.4631, 0.73], ["O", 0.2557, 0.5938, 0.7178], ["O", 0.0111, 0.7339, 0.6799], ["O", 0.0396, 0.3072, 0.7322], ["O", 0.1869, 0.5027, 0.9203], ["O", 0.6722, 0.416, 0.8314], ["Mg", 0.178, 0.6597, 0.9421], ["Pr", 0.3318, 0.9848, 0.7969], ["Pr", 0.6639, 0.1765, 0.9304], ["O", 0.809, 0.2277, 0.8541], ["O", 0.3022, 0.0263, 0.7115], ["Pr", 0.6909, 0.6382, 0.8252], ["O", 0.3982, 0.8369, 0.7718], ["O", 0.4946, 0.6561, 0.9185], ["Pr", 0.9808, 0.8026, 0.9271], ["O", 0.3179, 0.2967, 0.7338], ["O", 0.4903, 0.9903, 0.9598], ["Pr", 0.3454, 0.8387, 0.7236], ["Pr", 0.1949, 0.8387, 0.8674], ["Mg", 0.9468, 0.6535, 0.7175], ["Pr", 0.44, 0.3037, 0.8486], ["Pr", 0.5975, 0.9421, 0.6619], ["O", 0.8484, 0.1747, 0.9591], ["O", 0.839, 0.8906, 0.8484], ["Mg", 0.0145, 0.3583, 0.9425], ["Mg", 0.9529, 0.2757, 0.8849], ["O", 0.8141, 0.5662, 0.9122], ["Mg", 0.0027, 0.6562, 0.8142], ["O", 0.2505, 0.4042, 0.6762], ["O", 0.589, 0.8851, 0.7192], ["Pr", 0.1926, 0.5759, 0.6681], ["O", 0.3466, 0.8231, 0.6729], ["Mg", 0.5542, 0.1964, 0.6461], ["O", 0.7281, 0.8027, 0.6762], ["Pr", 0.9223, 0.9736, 0.8036], ["O", 0.3396, 0.3409, 0.893], ["Mg", 0.3381, 0.5247, 0.9469], ["O", 0.929, 0.4647, 0.7974], ["O", 0.2443, 0.8129, 0.9132], ["Pr", 0.0013, 0.3202, 0.82], ["Mg", 0.9206, 0.8526, 0.6873], ["O", 0.144, 0.811, 0.9627], ["Pr", 0.27, 0.2904, 0.7835], ["O", 0.2024, 0.4643, 0.7899], ["Pr", 0.8283, 0.4544, 0.872], ["Pr", 0.8219, 0.2546, 0.7151], ["O", 0.6185, 0.1819, 0.7459], ["Pr", 0.5763, 0.059, 0.8583], ["O", 0.1658, 0.9918, 0.6137], ["O", 0.1838, 0.2933, 0.6249], ["O", 0.5023, 0.5104, 0.9607], ["O", 0.0067, 0.511, 0.9625], ["Mg", 0.666, 0.7015, 0.9494], ["Pr", 0.8481, 0.5105, 0.6555], ["O", 0.7946, 0.8313, 0.9197], ["O", 0.6119, 0.8113, 0.6252], ["Pr", 0.0791, 0.5171, 0.7559], ["Mg", 0.5032, 0.8336, 0.94], ["O", 0.639, 0.7908, 0.7942], ["Mg", 0.6623, 0.681, 0.6421], ["O", 0.3266, 0.138, 0.957], ["O", 0.6636, 0.3445, 0.9598], ["O", 0.8315, 0.127, 0.6306], ["O", 0.1068, 0.7395, 0.7442], ["Mg", 0.0042, 0.8245, 0.7599], ["O", 0.69, 0.3492, 0.6254], ["Pr", 0.5042, 0.2595, 0.7099], ["O", 0.1221, 0.0297, 0.7672], ["Mg", 0.1731, 0.0906, 0.7253], ["O", 0.1165, 0.9784, 0.8923], ["O", 0.4465, 0.7705, 0.8555], ["O", 0.6668, 0.8638, 0.9636], ["O", 0.5837, 0.2653, 0.8887], ["Pr", 0.3115, 0.5379, 0.881], ["Mg", 0.358, 0.3578, 0.6497], ["Pr", 0.6586, 0.8059, 0.8829], ["O", 0.1742, 0.3369, 0.9608], ["O", 0.4355, 0.4859, 0.8195], ["Mg", 0.0097, 0.0376, 0.8687], ["O", 0.6066, 0.9714, 0.9046], ["Mg", 0.8426, 0.0056, 0.9408], ["O", 0.5712, 0.0685, 0.8073], ["Pr", 0.6401, 0.9733, 0.768], ["Pr", 0.5629, 0.4462, 0.9153], ["O", 0.069, 0.0461, 0.6864], ["Pr", 0.0242, 0.2096, 0.6599], ["Pr", 0.6386, 0.6883, 0.7165], ["O", 0.966, 0.3848, 0.6757], ["O", 0.9746, 0.1312, 0.902], ["O", 0.4798, 0.016, 0.6273], ["Pr", 0.1814, 0.1787, 0.9272], ["O", 0.8713, 0.7801, 0.7275], ["O", 0.3423, 0.6876, 0.9635], ["Pr", 0.6795, 0.2967, 0.7909], ["O", 0.8778, 0.3458, 0.9127], ["O", 0.8567, 0.131, 0.7881], ["Mg", 0.2283, 0.3969, 0.7166], ["O", 0.0449, 0.5553, 0.6274], ["Pr", 0.3854, 0.6819, 0.8092], ["Mg", 0.8381, 0.5027, 0.9489], ["O", 0.8241, 0.6744, 0.6269], ["O", 0.4354, 0.2375, 0.7964], ["O", 0.9081, 0.749, 0.7955], ["O", 0.3973, 0.2092, 0.6619], ["O", 0.0029, 0.9991, 0.9585], ["O", 0.2087, 0.7651, 0.8179], ["Mg", 0.3117, 0.9578, 0.9454], ["O", 0.4998, 0.5086, 0.6282], ["O", 0.3643, 0.0507, 0.8457], ["O", 0.8149, 0.6612, 0.9634]]}, "definitions": "The barrier for holes is the channel's valence edge less the insulator's, and that for electrons is the insulator's conduction edge less the channel's. By our own rule, the glass's valence edge passes over one filled level for every 20 anions, which in oxides usually puts it 0.2 to 0.7 eV under the highest, and with nitrogen can put it further. Its conduction edge passes over up to as many empty levels that are spread over fewer than ten atoms.", "run_times": ["r²SCAN and HSE06 on the channel's crystal in our DFT code (4 atoms): 11 s on 16 vCPUs (Intel Xeon).", "melt, quench and vibrations of the glass with PET-MAD, 6 runs (99 atoms): 1,389 to 1,573 s each on 4 vCPUs (AMD EPYC).", "r²SCAN relaxation of the glass in our DFT code, 6 runs (99 atoms): 199 to 1,887 s each on 16 vCPUs (Intel Xeon).", "levels of the glass in our DFT code, once with HSE06 and twice with dielectric-dependent PBE0, 6 runs (99 atoms): 348 to 487 s each on 16 vCPUs (Intel Xeon).", "melt and quench of the insulator on the channel with PET-MAD, 10 runs (285 atoms): 791 to 1,974 s each on 16 vCPUs (AMD EPYC, Intel Xeon).", "r²SCAN relaxation of the stack in our DFT code, 10 runs (375 atoms): 391 to 1,023 s each on 16 vCPUs (AMD EPYC, Intel Xeon)."]}